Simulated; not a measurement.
{"formula": "Nb3W5", "space_group": "Im-3m", "property": "optical response and colour of a metal", "method": {"name": "r²SCAN", "program": "dft", "known_error": "In our tests on 21 metals, its reflectance near 633 nm missed the measured one by 4 percentage points in the median, but by 19 to 28 in copper, TiN and AuAl₂, and in an earlier test by 38 in VN."}, "notes": ["The spectrum is that of independent particles, without local fields or spin–orbit coupling. The free electrons' damping isn't calculated, but taken as 0.1 eV. The transitions between bands are smeared by 0.1 eV, and their lifetimes, which would smooth peaks and dips, are left out.", "A reflectance is a flat surface's at normal incidence, and the colour is that of its mirror reflection in daylight. They and ε are means over polarisations. The film is free-standing and has that mean ε, and the sunlight is AM1.5G. The sphere is far smaller than the wavelength, and a value for a range is a mean over photon energy.", "The lowest plasmon is taken as the first energy at which ε₁ rises through zero with an ε₂ under 2, or under 5 if that zero is sharp. The strongest peak of energy loss can lie far higher. Over 8 eV ε₁ often grazes zero, so the plasmon can be many eV wide, and another zero could have counted. Its energy hasn't been tested against measurement."], "values": {"unscreened_plasma_energy_of_free_electrons_eV": 7.58, "lowest_plasmon_eV": 14.88, "interband_onset_eV": null, "reflectance_percent": {"450 nm": 53, "550 nm": 54, "633 nm": 60, "650 nm": 61}, "permittivity_at_633_nm": {"ε1": -5.0, "ε2": 22}, "interband_ε2": {"0.5 eV": 44, "0.75 eV": 31, "1 eV": 26, "1.25 eV": 28, "1.5 eV": 28, "2 eV": 20, "3 eV": 20, "5 eV": 23}, "plasmonic_quality_−ε1/ε2_at_633_nm": 0.23, "colour_CIELAB": {"L*": 79, "a*": 2, "b*": 2, "C*": 3}, "sunlight_absorbed_by_an_opaque_piece_percent": 35, "daylight_through_a_10_nm_film_percent": 21, "absorption_of_a_small_sphere_in_water_um2_per_um3": {"400 to 700 nm": 12, "700 to 1350 nm": 4.2}, "mean_interband_ε2_from_800_to_2500_nm": 30}, "structure": {"cell": {"a": 6.419}, "sites": [["Nb", "6b", 0, 0.5, 0.5], ["W", "2a", 0, 0, 0], ["W", "8c", 0.25, 0.25, 0.25]], "relaxed_in": "r²SCAN", "starting_structure": "a calculated one from the Alexandria database"}, "ground_state": {"method": "r²SCAN", "program": "dft", "energy_above_hull_meV_per_atom": 12, "magnetic_order": "none"}, "notes_on_the_results": {"notes": ["The mean ε₁ first rises through zero at 2.21 eV, but with an ε₂ of 21 that is too damped to count as a plasmon. The lowest zero that is sharp, or has little loss, is the plasmon at 14.88 eV.", "Up to 8 eV, the mean ε₂ of the transitions between bands has a local peak of 24 at 4.9 eV. It is already over 1 at 0.3 eV, the lowest energy that is looked at, so no onset is given. A clear window, in which it stays under 1 just above the plasmon, is looked for only where the plasmon lies under 5 eV.", "Between 0.5 and 5 eV, a small sphere of it in water absorbs with its most prominent peak at 3.80 eV, where its cross-section for each volume is 26 μm² per μm³ and ε is 1.3 + 14i. The sphere's plasmon needs ε₁ near −3.5 and a small ε₂."]}, "run_times": {"this_property": ["r²SCAN single point with independent-particle optics (8 atoms, 8×8×8 k-mesh, 80 empty bands): 3.5 min on 4 vCPUs (AMD EPYC)."]}}